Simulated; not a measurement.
{"series": "Guests as interstitials at the Σ5 (210)[001] symmetric tilt boundary of NiSi2 (fluorite)", "what_changes": "the guest", "about": "These values are gathered from the members' own records, and the series may have further members that aren't given here. A pair of members is compared in the methods that have both. The methods disagree on it if two put it in opposite orders, each by more than any stated margin, and it's otherwise too close to tell if one is within that margin. Signs are counted likewise. A percentage is null where the mean size is within the margin. Agreement between methods doesn't show that they're right.", "quantities": [{"quantity": "segregation energy, in eV: the guest's lowest form at the boundary less its lowest in the bulk, so negative where it's bound", "methods_and_checks": ["r²SCAN relaxations, from a learned potential's search, with the other methods as single points on those structures, scaled to their own lattices. They're at 0 K, with one guest in a small periodic cell. A guest is kept to its named sort of site, in the bulk too, though it may prefer another. In our tests on 6 cases in conducting compounds, twice the area moved the lowest segregation energy by 0.03 eV on average (3% of the mean size, and at most 0.05 eV), and the change in the work of separation by 0.02 eV on average (2% of the mean size, and at most 0.03 eV). Harder searches on other potentials found a form over 0.05 eV lower, in the bulk or at the boundary, in 1 of 20 random cases, and on the faces in 1 of 20. The wider cells were of NiAl, RuAl and TiN, the searches were in those, ZrN and TaN, and neither had a silicide or an antisite. An added guest in a conducting compound has many forms. Too few measurements could be compared to pass or fail our segregation energies in conducting compounds. Against the only one, a loosely measured free energy in NiAl, r²SCAN bound the guest too strongly, by 438% of the measured size."], "members": [{"member": "H as an interstitial", "r²SCAN": -1.38, "PBEsol": -1.14, "RPBE": -1.22}, {"member": "B as an interstitial", "r²SCAN": -3.56, "PBEsol": -3.29, "RPBE": -2.96}, {"member": "C as an interstitial", "r²SCAN": -2.89, "PBEsol": -2.58, "RPBE": -2.45}, {"member": "N as an interstitial", "r²SCAN": -2.69, "PBEsol": -2.44, "RPBE": -2.26}, {"member": "O as an interstitial", "r²SCAN": -2.06, "PBEsol": -1.73, "RPBE": -1.78}, {"member": "F as an interstitial", "note": "In a form that counts at the boundary, the pushed Si atom lies 4.8 Å from the guest. So they're nearly two separate defects, which may gain more by parting further than was allowed. A form that counts at the boundary moves three or more of the host's atoms by over 0.6 Å in this narrow cell, so its energy may depend on the coverage. ", "r²SCAN": -2.81, "PBEsol": -2.39, "RPBE": -2.71}], "agreement": {"margin": 0.05, "all methods": {"on_each_member's_sign": {"agree": 6, "disagree": 0}, "on_each_pair's_order": {"agree": 13, "disagree": 1, "too_close_to_tell": 1}}, "PBEsol against r²SCAN": {"on_each_member's_sign": {"agree": 6, "disagree": 0}, "on_each_pair's_order": {"agree": 14, "disagree": 0, "too_close_to_tell": 1}, "mean_difference": 0.303, "mean_absolute_difference_as_percent_of_the_mean_size": 11.8, "mean_absolute_difference_in_changes_between_members_as_percent_of_their_mean_size": 8.7}, "RPBE against r²SCAN": {"on_each_member's_sign": {"agree": 6, "disagree": 0}, "on_each_pair's_order": {"agree": 14, "disagree": 1}, "mean_difference": 0.335, "mean_absolute_difference_as_percent_of_the_mean_size": 13.1, "mean_absolute_difference_in_changes_between_members_as_percent_of_their_mean_size": 25.8}}}, {"quantity": "change in the ideal work of separation, in eV for each guest, when the boundary is parted into two free faces, with the guest in its lowest form on or just under either face", "methods_and_checks": ["r²SCAN relaxations, from a learned potential's search, with the other methods as single points on those structures, scaled to their own lattices. They're at 0 K, with one guest in a small periodic cell. A guest is kept to its named sort of site, in the bulk too, though it may prefer another. In our tests on 6 cases in conducting compounds, twice the area moved the lowest segregation energy by 0.03 eV on average (3% of the mean size, and at most 0.05 eV), and the change in the work of separation by 0.02 eV on average (2% of the mean size, and at most 0.03 eV). Harder searches on other potentials found a form over 0.05 eV lower, in the bulk or at the boundary, in 1 of 20 random cases, and on the faces in 1 of 20. The wider cells were of NiAl, RuAl and TiN, the searches were in those, ZrN and TaN, and neither had a silicide or an antisite. An added guest in a conducting compound has many forms. Too few measurements could be compared to pass or fail our changes to cohesion in conducting compounds. r²SCAN had the right sign for 0 of 2 guests that mechanical tests find to strengthen NiAl's boundaries, or for 2 of 2 with the guest left where the cut finds it. No other compound was checked."], "members": [{"member": "H as an interstitial", "r²SCAN": -0.93, "PBEsol": -0.7, "RPBE": -0.86}, {"member": "B as an interstitial", "note": "A form that counts on the faces moves three or more of the host's atoms by over 0.6 Å in this narrow cell, so its energy may depend on the coverage. ", "r²SCAN": -0.04, "PBEsol": -0.11, "RPBE": -0.17}, {"member": "C as an interstitial", "note": "A form that counts on the faces moves three or more of the host's atoms by over 0.6 Å in this narrow cell, so its energy may depend on the coverage. ", "r²SCAN": 0.35, "PBEsol": 0.17, "RPBE": 0.12}, {"member": "N as an interstitial", "r²SCAN": -0.06, "PBEsol": -0.22, "RPBE": -0.29}, {"member": "O as an interstitial", "r²SCAN": -0.94, "PBEsol": -1.22, "RPBE": -1.07}, {"member": "F as an interstitial", "note": "In a form that counts at the boundary, the pushed Si atom lies 4.8 Å from the guest. So they're nearly two separate defects, which may gain more by parting further than was allowed. A form that counts at the boundary moves three or more of the host's atoms by over 0.6 Å in this narrow cell, so its energy may depend on the coverage. In the form with the guest left where that cut finds it, the Si atom that it pushed out lies on the other face, and its energy includes that move.", "r²SCAN": -1.34, "PBEsol": -1.26, "RPBE": -1.21}], "agreement": {"margin": 0.05, "all methods": {"on_each_member's_sign": {"agree": 5, "disagree": 0, "too_close_to_tell": 1}, "on_each_pair's_order": {"agree": 12, "disagree": 0, "too_close_to_tell": 3}}, "PBEsol against r²SCAN": {"on_each_member's_sign": {"agree": 5, "disagree": 0, "too_close_to_tell": 1}, "on_each_pair's_order": {"agree": 12, "disagree": 0, "too_close_to_tell": 3}, "mean_difference": -0.0633, "mean_absolute_difference_as_percent_of_the_mean_size": 27.3, "mean_absolute_difference_in_changes_between_members_as_percent_of_their_mean_size": 28.5}, "RPBE against r²SCAN": {"on_each_member's_sign": {"agree": 5, "disagree": 0, "too_close_to_tell": 1}, "on_each_pair's_order": {"agree": 13, "disagree": 0, "too_close_to_tell": 2}, "mean_difference": -0.0867, "mean_absolute_difference_as_percent_of_the_mean_size": 25.1, "mean_absolute_difference_in_changes_between_members_as_percent_of_their_mean_size": 22.5}}}]}